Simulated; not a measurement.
{"formula": "MnPt6Al", "space_group": "P4/mmm", "property": "plasma frequency and Fermi velocity", "method": {"name": "r²SCAN", "program": "The DFT code and BoltzTraP2 26.3.1", "known_error": "In our tests on 28 metals, its plasma frequencies missed the measured ones by 13% in the median and were mostly too high, most of all in the magnets Fe and FeSn, at 1.7 and 2.6 times the measured."}, "notes": ["BoltzTraP2 interpolated the bands from 1092 irreducible k-points. The sums over the Fermi surface are at 300 K, without spin–orbit coupling. The plasma frequency is Drude's, unscreened. All electrons are taken to have one mean free path λ, which isn't calculated. Correlations that make electrons heavier are left out.", "These are the figures of the magnetic order that is given, and can change much with that order.", "The remaining notes are on the crystal's structure and ground state.", "r²SCAN can give a metal moments that are too large, or that the real one lacks, and can choose the wrong order."], "values": {"plasma_frequency_eV": 5.46, "rms_fermi_velocity_1e5_m_per_s": 4.61, "resistivity_times_mean_free_path_1e-16_ohm_m2": 8.33, "lowest_plasma_frequency_eV": 5.29, "highest_plasma_frequency_eV": 5.55, "resistivity_times_mean_free_path_along_best_axis_1e-16_ohm_m2": 8.19, "resistivity_times_mean_free_path_along_worst_axis_1e-16_ohm_m2": 8.64, "spin_polarisation_of_current_percent": 17}, "structure": {"cell": {"a": 3.907, "c": 7.778}, "sites": [["Mn", "1a", 0, 0, 0], ["Pt", "1c", 0.5, 0.5, 0], ["Pt", "1d", 0.5, 0.5, 0.5], ["Pt", "4i", 0, 0.5, 0.253], ["Al", "1b", 0, 0, 0.5]], "relaxed_in": "r²SCAN", "starting_structure": "a calculated one from the Alexandria database"}, "ground_state": {"method": "r²SCAN", "program": "dft", "energy_above_hull_meV_per_atom": 14, "magnetic_order": "ferromagnetic"}, "notes_on_the_results": {"notes": ["The plasma frequency is 5.55 eV in the ab plane and 5.29 along c, with a root mean square of 5.46.", "The resistivity times λ is 8.19 × 10⁻¹⁶ Ω m² in the ab plane and 8.64 along c, with a harmonic mean of 8.33.", "The mean plasma frequency is 4.17 eV for the majority spin and 3.53 eV for the minority spin, which add in squares. In these sums the two spins have 0.47 and 0.32 states per eV and atom, with root-mean-square velocities of 4.56 and 4.68 × 10⁵ m/s. With one relaxation time, the current's spin polarisation is 17%, in favour of the majority spin."]}, "run_times": {"this_property": ["r²SCAN single point with band energies, 8 runs (8 atoms, 784 k-points, spin-polarised): from 13 s (bands at 175 k-points) to 26 s (bands at 320 k-points) on 16 vCPUs (AMD EPYC), summing to 2.8 min.", "BoltzTraP2, band interpolation and Boltzmann transport, 4 runs (8 atoms, 16 bands): from 10 s (72 irreducible k-points) to 22 s (1,092 irreducible k-points) on 4 vCPUs (AMD EPYC), summing to 56 s.", "Together these used 48 vCPU-minutes."]}}